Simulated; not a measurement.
{"property": "binding of a point defect to a dislocation", "host": "GaAs", "host_structure": "zinc-blende", "dislocation": "Frank partial of vacancy type", "burgers_vector": "1/3⟨111⟩, 3.27 Å long", "line": "⟨110⟩", "fault_plane": "{111}", "core": "As core", "form": "a bonding that the learned potential proposed, split or spread over 10 Å", "defect": "Mn in place of Ga", "series": ["Substitutes for Ga, and its vacancy, at the Frank partial of vacancy type (As core) in GaAs, by defect", "Mn in place of Ga at the dislocations of GaAs, by dislocation"], "definition": "The defect's energy in the perfect crystal less that at its best place found at the core, each over the same cell without it, so that a positive value means attraction. The defect is defined by the atoms added and removed, and may take any shape. The main value has the Fermi level 58% of the way up each method's own gap, which is about as near to the middle as the clean cores stay neutral in both r²SCAN and HSE06, and on each side the charge that HSE06 makes stable there, among those found. The cores' own bands keep their filling.", "cell": "A periodic cell of 616 atoms, 16.0 Å long along the line, has two straight dislocations of opposite sign, joined by a ribbon of intrinsic stacking fault. Each lies 18 Å from the nearest other, and the cell was strained to cancel its mean stress, except along the line. The two cores are chemically unlike, and can carry opposite charges, which shifts each one's electrostatic potential. One dislocation takes the defect.", "method": "Plane-wave PAW DFT in our DFT code, at 0 K, with no vibrations or spin–orbit coupling. Every run has a cutoff of 330 eV (the middle of its fade, and below the program's default for many elements), with our DFT code's larger frozen core for As, and Gaussian smearing of 0.01 eV. r²SCAN relaxed the structures, at its own lattice. The values in HSE06 and a dielectric-dependent r²SCAN hybrid (8.6% exact exchange, which is 1/ε∞ in r²SCAN) are single points on those. Each supercell's energy follows our DFT code's search for lower electronic states, magnetic ones included. The reference is a perfect supercell of 576 atoms with the same length along the line. Forces are under 0.02 eV/Å, at the k-point (¼, ¼, ¼). Charged cells have Kumagai and Oba's correction, with r²SCAN's static permittivity (a mean of 13.7), and the two cells are aligned by the potential at the atoms farthest from the cores. A charge counts only where our own test finds its carriers bound to the defect, and not spread through the cell or along a core. A carrier that only a hybrid's own relaxation would trap is missed.", "search": "At the core the learned potential PET-OMat made 63 relaxations, from unlike sites and from random leaps. At each charge of the main search another learned potential relaxed 43 starts. DFT relaxed 38 structures: the lowest of those and some sites picked for their strain or bonding, and at other charges its own lowest and some with a bond opened, and some in or beside the form in which the clean core traps a pair of carriers. The perfect crystal was searched likewise, with 6 in DFT.", "known_errors": "This kind of calculation missed its small check against measurements. In Si, r²SCAN binds neutral O 44% and neutral B 90% more strongly than measured, and neutral Au 53% more weakly, though measurements average over sites. A weaker check of sites, mostly against images of nitride alloys, passed with 9 of 10: in eight cases in GaN, AlN and diamond (four from one experiment) r²SCAN puts the solute on the observed side of the core, as its size alone would, and in GaN it picks the dislocation that gathers more Al, but not the one that gathers more Mg. Binding energies in other hosts, and the charge levels, are unchecked. In 15 repeats, a cell with 1.8 times the atoms changed r²SCAN's binding by 0.025 eV (3%) on average, and by up to 0.08 eV (20%) for a charged dopant in GaAs. In 5, a longer line changed it by 0.016 eV (1%) on average. In 29 random cases, two searches from different seeds, one twice as wide and neither with exchanges of atoms, gave main values within 0.05 eV in 25. For a vacancy and an interstitial in SiC they differed by 0.6 and 0.7 eV (19 and 66%). In 6 cases the energy at some charge differed by over 0.1 eV, so the other charges and the levels are less sure. On 67 bindings in 14 semiconductors, r²SCAN in VASP differed by 0.024 eV (2%) on average, and at most by 0.18 eV (43%), for Cu in InP. That leaves out five in which VASP ended in another spin state, and those in which it gave no value. In 58 tests of r²SCAN, PBEsol and RPBE on small cells, these settings gave forces within 0.5% of those at 600 eV with the default cores.", "doubts": ["A charged defect's binding here includes the electrostatic potential of a charged line, which depends on the distance to the other core, and in a real crystal on its screening.", "Some of these results are doubtful; see the notes after them."], "charge": {"at_the_core": 1, "in_the_perfect_crystal": -1}, "binding_energy_eV": {"r²SCAN": 0.89, "HSE06": 0.99, "dielectric-dependent r²SCAN hybrid": 0.89}, "agreement": "All find attraction. They span 0.10 eV, or 11% of their mean size.", "by_charge": {"+2": {"r²SCAN at the core": "5 As at 2.42–2.82 Å, 4.0 μB, but not stable while the clean core is neutral, so the core itself may hold these carriers", "r²SCAN in the perfect crystal": "leaves holes in a band"}, "+1": {"r²SCAN at the core": "4 As at 2.50–2.62 Å, 5.0 μB", "r²SCAN in the perfect crystal": "4 As at 2.47–2.48 Å, 3.0 μB", "binding_eV": {"r²SCAN": 1.91, "HSE06": 2.51}}, "0": {"r²SCAN at the core": "5 As at 2.42–2.84 Å, 4.0 μB", "r²SCAN in the perfect crystal": "4 As at 2.48 Å, 4.0 μB", "binding_eV": {"r²SCAN": 1.16, "HSE06": 1.28}}, "−1": {"r²SCAN at the core": "4 As at 2.57–2.64 Å, 5.0 μB", "r²SCAN in the perfect crystal": "4 As at 2.49 Å, 5.0 μB", "binding_eV": {"r²SCAN": 0.71, "HSE06": 0.79}}, "−2": {"r²SCAN at the core": "leaves electrons in a band", "r²SCAN in the perfect crystal": "leaves electrons in a band"}}, "charge_levels": {"about": "Transitions between the charges that count, in eV above the perfect crystal's valence edge, so with no shallow, hydrogen-like ones. HSE06 has only the charges that r²SCAN makes stable, or nearly so, in or near its gap, at the core or in the crystal. The core's are given only within the window in which the clean core stays neutral, as judged by the clean array's bands and by opening or forming a bond to trap two carriers, with like trials of one. Here it's narrowed by a deeper trap, which separate runs found by relaxing a guest's charged form without the guest.", "r²SCAN": {"crystal's_gap": 0.96, "in_the_perfect_crystal": {"0/−1": 0.11}, "window": [0.5, 0.77], "at_the_core": {"+1/−1": 0.65}, "binding_eV_with_the_Fermi_level_at_the_window's_ends": [1.0, 0.71]}, "HSE06": {"crystal's_gap": 1.36, "in_the_perfect_crystal": {"0/−1": 0.09}, "window": [0.74, 1.06], "at_the_core": {"+1/−1": 0.89}, "binding_eV_with_the_Fermi_level_at_the_window's_ends": [1.09, 0.79]}}, "by_place": {"about": "r²SCAN's binding at each unlike place that it relaxed, with the charge 0 there and in the perfect crystal. It leaves out 2 where the defect didn't hold that charge or the other dislocation changed, which may be lower.", "columns": ["x from the core's middle (Å)", "y", "the clean site's volume (% over the crystal's)", "nearest atoms", "binding (eV)"], "rows": [[-0.5, 1.3, 2.6, "5 As at 2.42–2.84 Å", 1.16], [-0.7, 0.7, 2.6, "4 As at 2.50–2.61 Å", 1.04], [-0.5, 0.3, 8.1, "4 As at 2.48–2.54 Å", 0.59], [-0.6, 1.1, 8.1, "5 As at 2.54–2.95 Å", 0.51], [3.0, -0.6, -5.8, "5 As at 2.48–2.91 Å", 0.34]]}, "structures_in_r²SCAN": {"about": "Of the main states. Atoms are given in Å from the guest, with z along the line, and at the core y normal to {111}. The crystal's nearest neighbours are 2.45 Å apart. A Löwdin charge depends on its basis, and suits only a comparison of the two places.", "clean_core": {"period_ang": 8.02, "in_8.02_ang_of_line": {"rings_of_3_4_5_or_7_atoms": {"5": 7, "7": 7}, "atoms_without_their_four_usual_neighbours": {"As bonded to 1 As and 2 Ga": 1, "As bonded to 1 As and 3 Ga": 5, "As bonded to 3 Ga": 1}}, "shortest_and_longest_bonds_ang": {"Ga–As": [2.4, 2.64], "As–As": [2.52, 2.53]}, "least_and_greatest_bond_angle_deg": [88, 135]}, "at_the_core": {"ang_from_the_core's_middle": 0.9, "side": "away from the extra half-plane (stretched)", "clean_site's_Voronoi_volume_percent_over_the_crystal's": 2.6, "clean_site's_neighbours": {"As": 4}, "electron's_potential_energy_at_the_clean_site_over_the_far_atoms'_eV": -0.0, "nearest_atoms": "4 As at 2.50–2.62 Å", "ang_off_its_site": 1.0, "host_atoms_that_moved_over_0.3_bonds": 3, "Lowdin_charge_e": 1.08, "moment_added_to_the_cell_muB": 5.0, "guest's_Hirshfeld_moment_muB": 4.44, "charge_correction_eV": 0.05, "atoms": ["Mn 0.00 0.00 0.00", "As 0.71 0.91 -2.22", "As -2.35 -0.85 -0.42", "As 1.84 -1.75 0.45", "As 0.67 1.51 2.03", "Ga -3.42 0.13 1.56", "Ga 0.22 -0.15 3.77", "As 1.91 -1.83 2.93", "Ga -0.85 2.75 -2.71", "Ga 3.10 1.91 1.70", "Ga 3.02 1.83 -2.38", "Ga -2.62 -3.33 -0.47", "Ga -3.50 0.03 -2.43", "Ga 0.22 -0.31 -4.28", "As -2.24 -0.79 3.60", "Ga 4.18 -1.24 -0.23", "As 4.20 1.15 -0.35"]}, "in_the_perfect_crystal": {"nearest_atoms": "4 As at 2.49 Å", "ang_off_its_site": 0.01, "host_atoms_that_moved_over_0.3_bonds": 0, "Lowdin_charge_e": 1.06, "moment_added_to_the_cell_muB": 5.0, "guest's_Hirshfeld_moment_muB": 4.35, "charge_correction_eV": 0.05, "atoms": ["Mn 0.00 0.00 0.00", "As 1.18 -0.83 2.03", "As 1.18 -0.83 -2.03", "As 0.01 2.49 0.00", "As -2.35 -0.84 0.00", "Ga 0.03 -0.02 -4.00", "Ga 0.03 -0.02 4.00", "Ga -1.14 3.29 -1.98", "Ga -3.48 -0.02 -1.98", "Ga -1.14 3.29 1.99", "Ga -3.48 -0.02 1.99", "Ga 2.30 3.29 0.00", "Ga -2.34 -3.26 0.00", "Ga 3.46 -0.02 2.03", "Ga 1.18 -3.26 2.03", "Ga 3.47 -0.02 -2.02", "Ga 1.18 -3.26 -2.02"]}}, "notes_on_the_results": {"doubts": ["With the guest replaced by Ga again, the dislocation relaxed up to 0.13 eV below the clean cell in r²SCAN. In every method such a fall is taken off the binding of each state whose core has changed in that way, which for the main one is 0.13 eV in r²SCAN, 0.16 eV in HSE06 and 0.14 eV in the dielectric-dependent r²SCAN hybrid. A state that is only about halfway there is unsure by the whole fall, and a level includes any difference between its two charges' falls."]}, "run_times": ["r²SCAN relaxation of the host alone in the dipole's cell, with a search for lower electronic states, in our DFT code (616 atoms): 56 s on one H200.", "a search of a defect's sites and shapes, with the learned potential PET-OMat, 2 runs (576 to 616 atoms): 155 to 163 s each on 16 vCPUs (Intel Xeon).", "r²SCAN relaxation of the defect in the dipole's cell, with a search for lower electronic states, in our DFT code, 38 runs (616 atoms): 99 to 225 s each on one H100.", "relaxations with a learned potential, and not DFT, 10 runs (576 to 616 atoms): 3 to 10 s each on one shared H100.", "r²SCAN relaxation of the host after the guest has left, in the dipole's cell, with a search for lower electronic states, in our DFT code, 5 runs (616 atoms): 60 to 74 s each on one H100.", "HSE06 single point of the defect in the dipole's cell, with a search for lower electronic states, in our DFT code, 4 runs (616 atoms): 179 to 312 s each on one H100.", "HSE06 single point of the host alone in the dipole's cell, with a search for lower electronic states, in our DFT code (616 atoms): 108 s on one H200.", "HSE06 single point of the host after the guest has left, in the dipole's cell, with a search for lower electronic states, in our DFT code (616 atoms): 116 s on one H100.", "r²SCAN relaxation of carriers that the clean core traps, in the dipole's cell, with a search for lower electronic states, in our DFT code, 2 runs (616 atoms): 76 to 83 s each on one H200.", "HSE06 single point of carriers that the clean core traps, in the dipole's cell, with a search for lower electronic states, in our DFT code (616 atoms): 102 s on one H200.", "r²SCAN relaxation of carriers that the clean core traps, in the dipole's cell, with a search for lower electronic states, in our DFT code, 6 runs (616 atoms): 65 to 167 s each on one H100.", "HSE06 single point of carriers that the clean core traps, in the dipole's cell, with a search for lower electronic states, in our DFT code, 2 runs (616 atoms): 119 to 142 s each on one H100.", "dielectric-dependent r²SCAN hybrid single point of the defect in the dipole's cell, with a search for lower electronic states, in our DFT code (616 atoms): 316 s on one H100.", "dielectric-dependent r²SCAN hybrid single point of the host alone in the dipole's cell, with a search for lower electronic states, in our DFT code (616 atoms): 134 s on one H200.", "dielectric-dependent r²SCAN hybrid single point of the host after the guest has left, in the dipole's cell, with a search for lower electronic states, in our DFT code (616 atoms): 151 s on one H100.", "r²SCAN relaxation of the host alone in the perfect supercell, with a search for lower electronic states, in our DFT code (576 atoms): 41 s on one H100.", "r²SCAN relaxation of the defect in the perfect supercell, with a search for lower electronic states, in our DFT code, 6 runs (576 atoms): 81 to 138 s each on one H100.", "HSE06 single point of the defect in the perfect supercell, with a search for lower electronic states, in our DFT code, 3 runs (576 atoms): 234 to 544 s each on one H100.", "HSE06 single point of the host alone in the perfect supercell, with a search for lower electronic states, in our DFT code (576 atoms): 87 s on one H200.", "dielectric-dependent r²SCAN hybrid single point of the defect in the perfect supercell, with a search for lower electronic states, in our DFT code (576 atoms): 237 s on one H100.", "dielectric-dependent r²SCAN hybrid single point of the host alone in the perfect supercell, with a search for lower electronic states, in our DFT code (576 atoms): 114 s on one H200."]}